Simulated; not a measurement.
{"reaction": "[FeF₂(H₂O)₄]⁺ + F⁻ ⇌ [FeF₃(H₂O)₃] + H₂O", "what": "Binding of F⁻, to give Fe(III) with 3 × fluoride, at a net charge of 0", "ligand": {"name": "fluoride", "as_a_neutral_molecule": "HF", "SMILES_without_its_movable_protons,_and_with_its_donors_numbered": "[F-:1]"}, "about": "An equilibrium in water at 25 °C and infinite dilution, of the sort that decides what wet etches, cleans and polishes dissolve and keep in solution. A complex here has one central atom, and is given in its lowest form found, with whatever number of bound waters that has. Ions and ligands are crossed to fill series, so many of these species would really precipitate, polymerise or react further, or form too slowly to be seen, and none of that is considered.", "series": ["Binding of F⁻, to give M(III) with 3 × fluoride, at a net charge of 0", "Binding of L, with a charge of −1, to give Fe(III) with 3 × L, at a net charge of 0", "Binding of F⁻, to give Fe(III) with n × fluoride, at a net charge of +3 − n"], "method": {"solvent": "There are two models of the water, both inside a continuum. The fuller one gives each solute 12 explicit outer waters, beyond any that are bound to its centre. The other has no outer waters. The continuum has no hydrogen bonds, and hydrates small or highly charged ions too weakly, so without outer waters a reaction that neutralises charge is often too favourable by many powers of ten.", "structures": "The learned potential OrbMol-v2, with a cheap continuum and corrections from DFT, searched the number of bound waters, the donors, the protons' places, the shape and the conformation. The lowest forms were then relaxed in B3LYP-D4 by PySCF, in C-PCM water with SMD's radii, with def2-SVP on H to F, def2-TZVP on heavier atoms (less the main groups' f functions), and diffuse functions on N, chalcogens and halogens. They were ranked by their free energy in ωB97M-V, the main method, less 8 kJ/mol for each bound water, which is our estimate of its gain from outer waters. The lowest was given outer waters, as were any close second and any likely form with one or two more bound waters, which may last only among outer ones. The lowest of those was then taken, by that method and the potential's vibrations, or by DFT's own where those were in doubt. It's used in every method. The model with no outer waters uses the form from which that cluster was begun, which needn't be its own lowest. Except under its clusters, a species is described below as it is with no outer waters.", "outer_waters": "The learned potential searched about 250 arrangements of the outer waters on that form, and B3LYP-D4 relaxed the whole of the likeliest cluster in which the solute keeps its protons and ligands. Its vibrations are from one-sided differences of DFT's forces, less the potential's estimate of their anharmonic error. A solute X has the chemical potential of X(H₂O)₁₂, less that of (H₂O)₁₂ at a twelfth of the liquid's concentration. One minimum so stands for the liquid's many arrangements. Bound waters may come off as it relaxes, which leaves more than 12 outer ones, and those further ones are subtracted at water's own chemical potential. The solute's conformation isn't searched again among the waters, so it may keep an inner hydrogen bond that they would really open. A free ligand, or an ion with only water's ligands, usually has the mean of two or three independent searches. Any CCSD(T) value with outer waters is ωB97M-V's, plus what CCSD(T) changes in the reaction without them, in which each proton is for this counted as H₃O⁺ less H₂O. There is none if a species has another form among the waters.", "free_energies": "All methods share the terms for nuclear motion: a rigid rotor with B3LYP-D4's unscaled harmonic vibrations, from differences of its forces, with Grimme's free-rotor entropy for modes under about 100 cm⁻¹. Small imaginary wavenumbers, which waters' nearly free turns often give, count as real. The terms include the spin's multiplicity and the symmetry number, which for a complex and its clusters is that of its donors on the nearest ideal polyhedron, halved if it's chiral and its ligand isn't. A linear complex has the whole molecule's, if that is larger. Other forms, conformers and orbital degeneracy aren't counted. Solutes are at 1 mol/L, and water is the pure liquid.", "stand_ins": "So it searched again, with a closed-shell element standing in for the centre, for the forms of [FeF₂(H₂O)₄]⁺, and for the forms of [FeF₃(H₂O)₃]. DFT relaxed both results with the real element, and the second was taken if it was clearly lower or a new form.", "energies": "Final energies are single points by PySCF, in the def2-TZVPD basis with density fitting, in SMD's continuum of water at 25 °C, with SMD18's radii for Br and I and at least 2 Å for each metal. Elements past Kr have def2's scalar-relativistic core potentials, and there is no other relativity, no spin–orbit coupling and no counterpoise correction. The second continuum is C-PCM, with 1.2 times the van der Waals radii (1.32 Å for H, and at least 2.4 Å for metals) and no surface tensions. The values in a vacuum are on the same structures. There most ions with two or more negative charges don't bind their last electrons, which only the basis holds in. Open shells are unrestricted. Several fillings of the centre's open shell were tried where its levels lie close.", "water": "With outer waters, a water molecule's chemical potential is the step from (H₂O)₁₂ to (H₂O)₁₃, by the means of about 16 searches of each. Without them, it's that of one molecule in the continuum, at 55.34 mol/L.", "properties": "Charges, spins and Wiberg's bond orders are of ωB97M-V's orbitals in SMD, in intrinsic atomic orbitals that are built on the free atoms' Hartree–Fock orbitals. The frontier levels are that calculation's too, where the lowest empty one is often a diffuse state, and the dipole is about the centre of mass.", "tests": "Of 464 species that were searched again with twice the starts, 13 came out over 14 kJ/mol lower with outer waters, which is 2.5 powers of ten in a constant, and 13 as much higher. The largest fall was 25 kJ/mol. Of 925 searches of outer waters on ions that had several, 1 ended over 25 kJ/mol above their middle one, or the lower of two. Such a stray is left out, but wouldn't be noticed in a complex with a ligand, which nearly always has only one. In 189 reactions with no outer waters, ωB97M-V/def2-QZVPPD was 2.9 kJ/mol from the main method on average (4.2% of their free energies' mean size). In 189 reactions with no outer waters, ωB97M-V by Psi4 was 0.9 kJ/mol from the main method on average (1.3% of their free energies' mean size).", "runs": "The runs below include those on rival forms, whose warnings needn't apply to the forms that are used."}, "results": [{"model": "with 12 outer waters", "equation": "[FeF₂(H₂O)₄]⁺ + F⁻ ⇌ [FeF₃(H₂O)₃] + H₂O", "known_error": "Against 553 binding constants that were measured, or follow from measured constants, ωB97M-V's values with 12 outer waters were 2.5 powers of ten off on average (50% of their mean size), with a mean error of +1.8. The other methods' average misses were: PBE0-D3(BJ) 3.3, r²SCAN-D4 2.9, CCSD(T) 2.5 (on 131). Between like-charged cases that differ only in the ion or the ligand, the 2741 changes were off by 67% of their measured mean size, and 92% of the 1754 of a power of ten or more had the right sign. Within one oxidation state, the 2708 changes were off by 67% of their measured mean size, and 92% of the 1736 of a power of ten or more had the right sign. The check of ωB97M-V, whose marks were 2 powers of ten, 50% and 85%, was missed. For the 270 with a ligand that we class, like this one, as binding by one donor, the mean error was +0.3, with a standard deviation of 1.9. For the 47 with this case's charges, the mean error was +0.0, with a standard deviation of 2.1. For the 19 with this ion, the mean error was +2.4, with a standard deviation of 4.2. For the 44 with this ligand, the mean error was +0.1, with a standard deviation of 1.5.", "scatter": "Independent searches of one solute's outer waters scatter by about 6 kJ/mol, which here is a standard deviation of about 1.5 in the value.", "log₁₀ K of binding": {"ωB97M-V": 2.5, "PBE0-D3(BJ)": 2.4, "r²SCAN-D4": 2.4}, "agreement": "The 3 methods agree in sign, and span 0.1, or 4% of ωB97M-V's value. They share the structures and the model of the water, whose errors aren't in that spread."}, {"model": "with no outer waters", "equation": "[FeF₂(H₂O)₄]⁺ + F⁻ ⇌ [FeF₃(H₂O)₃] + H₂O", "known_error": "Against 553 binding constants that were measured, or follow from measured constants, ωB97M-V's values with no outer waters were 9.3 powers of ten off on average (185% of their mean size), with a mean error of +9.3. The other methods' average misses were: PBE0-D3(BJ) 10.0, r²SCAN-D4 10.1, LC-ωPBE-D3(BJ) 10.4, CCSD(T) 9.1 (on 188). Between like-charged cases that differ only in the ion or the ligand, the 2741 changes were off by 121% of their measured mean size, and 93% of the 1754 of a power of ten or more had the right sign. Within one oxidation state, the 2708 changes were off by 120% of their measured mean size, and 93% of the 1736 of a power of ten or more had the right sign. The check of ωB97M-V, whose marks were 2 powers of ten, 50% and 85%, was missed. For the 270 with a ligand that we class, like this one, as binding by one donor, the mean error was +6.9, with a standard deviation of 5.1. For the 47 with this case's charges, the mean error was +7.4, with a standard deviation of 4.2. For the 19 with this ion, the mean error was +18.2, with a standard deviation of 9.7. For the 44 with this ligand, the mean error was +14.4, with a standard deviation of 3.7.", "log₁₀ K of binding": {"ωB97M-V": 18.1, "PBE0-D3(BJ)": 18.1, "r²SCAN-D4": 19.3, "LC-ωPBE-D3(BJ)": 17.4}, "agreement": "The 4 methods agree in sign, and span 1.9, or 10% of ωB97M-V's value. They share the structures and the model of the water, whose errors aren't in that spread.", "in_another_continuum": {"ωB97M-V in C-PCM": 20.2}}], "free_energy's_parts_kJ_per_mol": {"ωB97M-V energy in a vacuum": -603.2, "ωB97M-V SMD solvation": 500.5, "B3LYP-D4 nuclear motion, with spin and symmetry": -0.9, "total with no outer waters": -103.6, "ωB97M-V change to the model with outer waters": 89.0, "total with 12 outer waters": -14.5}, "species": [{"species": "[FeF₂(H₂O)₄]⁺", "spin": "sextet", "spins_tried": ["sextet"], "ωB97M-V_⟨S²⟩": 8.755, "coordination_number": 6, "shape": "octahedral", "opposite_each_other": ["F and H₂O", "F and H₂O", "H₂O and H₂O"], "bonds_to_the_centre": [{"donor": "F", "B3LYP-D4_lengths_Å": [1.844, 1.845], "ωB97M-V_bond_orders": [0.47, 0.47]}, {"donor": "H₂O", "B3LYP-D4_lengths_Å": [2.109, 2.11, 2.137, 2.139], "ωB97M-V_bond_orders": [0.21, 0.21, 0.18, 0.18]}], "ωB97M-V_charges_e": {"Fe": 1.97, "F, on average": -0.71, "H₂O, on average": 0.11}, "ωB97M-V_spin_on_the_centre": 4.35, "most_positive_proton": {"on": "O", "ωB97M-V_charge_e": 0.445, "B3LYP-D4_bond_length_Å": 0.973}, "ωB97M-V_levels_eV": {"highest filled": -11.803, "lowest empty": -1.32}, "ωB97M-V_dipole_D": 15.43, "ωB97M-V_SMD_solvation_energy_kJ_per_mol": -416.7, "B3LYP-D4_zero_point_energy_kJ_per_mol": 268.7, "symmetry_number": 2, "searched": {"relaxations by the learned potential": 396, "constitutions ranked by DFT": 20, "forms that DFT began to relax": 14}, "other_forms": [{"form": "[FeF₂(H₂O)₃]⁺", "spin": "sextet", "shape": "trigonal bipyramidal", "donors": {"F": 2, "H₂O": 3}, "free_energy_above_it_with_no_outer_waters_kJ_per_mol": {"ωB97M-V": 28.1, "PBE0-D3(BJ)": 23.0, "r²SCAN-D4": 27.5, "LC-ωPBE-D3(BJ)": 21.4}}, {"form": "[FeF₂(H₂O)₅]⁺", "spin": "sextet", "shape": "pentagonal bipyramidal", "donors": {"F": 2, "H₂O": 5}, "free_energy_above_it_with_no_outer_waters_kJ_per_mol": {"ωB97M-V": 45.9, "PBE0-D3(BJ)": 50.5, "r²SCAN-D4": 41.8, "LC-ωPBE-D3(BJ)": 55.5}}], "its_clusters_with_outer_waters": [{"hydrogen_bonds_given_to_the_outer_waters": 8, "hydrogen_bonds_taken_from_them": 3, "ωB97M-V_charge_on_them_e": 0.53, "B3LYP-D4_bonds_to_the_centre_Å": {"F": [1.889, 1.895], "H₂O": [2.055, 2.083, 2.089, 2.146]}, "ωB97M-V_chemical_potential_less_that_with_no_outer_waters_kJ_per_mol": -43.1}]}, {"species": "F⁻", "spin": "singlet", "ωB97M-V_most_negative_donor's_charge_e": -1.0, "ωB97M-V_levels_eV": {"highest filled": -10.196, "lowest empty": 3.901}, "ωB97M-V_dipole_D": 0.0, "ωB97M-V_SMD_solvation_energy_kJ_per_mol": -358.7, "B3LYP-D4_zero_point_energy_kJ_per_mol": 0.0, "symmetry_number": 1, "its_clusters_with_outer_waters": [{"hydrogen_bonds_given_to_the_outer_waters": 0, "hydrogen_bonds_taken_from_them": 5, "ωB97M-V_charge_on_them_e": -0.36, "ωB97M-V_chemical_potential_less_that_with_no_outer_waters_kJ_per_mol": -73.5}, {"hydrogen_bonds_given_to_the_outer_waters": 0, "hydrogen_bonds_taken_from_them": 4, "ωB97M-V_charge_on_them_e": -0.35, "ωB97M-V_chemical_potential_less_that_with_no_outer_waters_kJ_per_mol": -68.4}, {"hydrogen_bonds_given_to_the_outer_waters": 0, "hydrogen_bonds_taken_from_them": 4, "ωB97M-V_charge_on_them_e": -0.33, "ωB97M-V_chemical_potential_less_that_with_no_outer_waters_kJ_per_mol": -70.5}]}, {"species": "[FeF₃(H₂O)₃]", "spin": "sextet", "spins_tried": ["sextet"], "ωB97M-V_⟨S²⟩": 8.755, "coordination_number": 6, "shape": "octahedral", "opposite_each_other": ["F and H₂O", "F and H₂O", "F and H₂O"], "bonds_to_the_centre": [{"donor": "F", "B3LYP-D4_lengths_Å": [1.87, 1.87, 1.87], "ωB97M-V_bond_orders": [0.42, 0.42, 0.41]}, {"donor": "H₂O", "B3LYP-D4_lengths_Å": [2.179, 2.18, 2.182], "ωB97M-V_bond_orders": [0.16, 0.16, 0.16]}], "ωB97M-V_charges_e": {"Fe": 1.96, "F, on average": -0.75, "H₂O, on average": 0.09}, "ωB97M-V_spin_on_the_centre": 4.34, "most_positive_proton": {"on": "O", "ωB97M-V_charge_e": 0.436, "B3LYP-D4_bond_length_Å": 0.972}, "ωB97M-V_levels_eV": {"highest filled": -11.513, "lowest empty": -0.619}, "ωB97M-V_dipole_D": 18.07, "ωB97M-V_SMD_solvation_energy_kJ_per_mol": -244.0, "B3LYP-D4_zero_point_energy_kJ_per_mol": 207.5, "symmetry_number": 3, "searched": {"relaxations by the learned potential": 528, "constitutions ranked by DFT": 21, "forms that DFT began to relax": 18}, "other_forms": [{"form": "[FeF₃(H₂O)₂]", "spin": "sextet", "shape": "trigonal bipyramidal", "donors": {"F": 3, "H₂O": 2}, "free_energy_above_it_with_no_outer_waters_kJ_per_mol": {"ωB97M-V": 9.1, "PBE0-D3(BJ)": 3.5, "r²SCAN-D4": 8.9, "LC-ωPBE-D3(BJ)": 2.2}}], "B3LYP-D4_harmonic_wavenumbers_cm⁻¹": "86 98 109 131 135 152 173 175 190 194 196 207 256 258 329 406 416 426 497 498 529 596 601 603 1573 1576 1578 3744 3745 3748 3821 3821 3822", "B3LYP-D4_atoms_Å": "Fe 0.000 0.000 0.000; F -0.972 0.533 1.506; F 1.671 -0.276 0.792; F 0.303 1.675 -0.774; O -0.612 -2.028 0.522; O 0.848 -0.995 -1.744; O -1.822 -0.052 -1.197; H -2.181 -0.933 -1.396; H -1.486 -2.094 0.940; H 1.522 -1.664 -1.538; H -1.763 0.408 -2.051; H -0.616 -2.676 -0.203; H 0.219 -1.429 -2.345", "its_clusters_with_outer_waters": [{"hydrogen_bonds_given_to_the_outer_waters": 6, "hydrogen_bonds_taken_from_them": 5, "ωB97M-V_charge_on_them_e": 0.23, "B3LYP-D4_bonds_to_the_centre_Å": {"F": [1.911, 1.912, 1.923], "H₂O": [2.064, 2.12, 2.146]}, "ωB97M-V_chemical_potential_less_that_with_no_outer_waters_kJ_per_mol": -33.9}], "the_first_cluster's_B3LYP-D4_atoms_Å": "Fe 0.000 0.000 0.000; F -1.457 -0.200 1.219; F 1.348 -0.286 1.342; F 0.133 1.900 0.173; O -0.044 -2.096 -0.312; O 1.519 -0.002 -1.516; O -1.373 0.272 -1.517; H -2.102 -0.384 -1.659; H -0.430 -2.397 -1.174; H 2.374 -0.440 -1.258; H -1.123 0.642 -2.416; H 0.837 -2.552 -0.249; H 1.246 -0.441 -2.366; O 3.851 -1.158 -0.786; H 4.055 -0.573 -0.003; H 4.605 -1.094 -1.390; O 0.731 -1.192 -3.803; H 0.076 -1.874 -3.518; H 1.388 -1.651 -4.347; O 0.641 3.500 -3.771; H 1.280 3.650 -4.484; H 1.189 3.312 -2.969; O -3.439 -1.929 0.846; H -3.143 -2.805 1.136; H -2.686 -1.321 1.046; O -1.114 -2.873 -2.699; H -2.022 -2.523 -2.528; H -1.210 -3.821 -2.872; O -0.768 1.137 -3.940; H -0.142 0.406 -4.126; H -0.230 1.966 -3.930; O 2.356 -3.331 -0.125; H 3.005 -2.645 -0.417; H 2.498 -4.102 -0.694; O 4.143 2.997 0.233; H 4.958 3.115 -0.278; H 3.420 2.962 -0.441; O 2.008 2.746 -1.503; H 1.286 2.690 -0.834; H 2.081 1.797 -1.743; O -3.316 -1.593 -1.819; H -3.476 -1.788 -0.856; H -4.171 -1.354 -2.206; O 3.952 0.459 1.339; H 2.987 0.305 1.433; H 4.036 1.374 0.977; O 1.898 -2.650 2.592; H 2.118 -3.123 1.766; H 1.650 -1.764 2.257"}], "run_times": ["a search by a learned potential (OrbMol-v2, with a cheap continuum), with single points by B3LYP-D4 in C-PCM water in PySCF, 3 runs (3 to 16 atoms): 18 to 155 s each on 8 vCPUs (AMD EPYC, Intel Xeon).", "relaxation of the likeliest forms by B3LYP-D4 in C-PCM water, in PySCF, 5 runs (13 to 18 atoms): 86 to 530 s each on 8 vCPUs (AMD EPYC, Intel Xeon).", "a search by a learned potential (OrbMol-v2, with a cheap continuum), with single points and forces by B3LYP-D4 in C-PCM water in PySCF, 2 runs (16 to 18 atoms): 168 to 212 s each on 8 vCPUs (AMD EPYC).", "a search by a learned potential (OrbMol-v2, with a cheap continuum and a closed-shell stand-in for the centre), with single points and forces by B3LYP-D4 in C-PCM water in PySCF, 2 runs (13 to 15 atoms): 133 to 206 s each on 8 vCPUs (AMD EPYC, Intel Xeon).", "relaxation of the likeliest forms by B3LYP-D4 in C-PCM water, in PySCF (3 atoms): 17 s on 4 vCPUs (AMD EPYC).", "vibrations by B3LYP-D4 in C-PCM water, in PySCF, 2 runs (3 to 10 atoms): 5 to 228 s each on 4 vCPUs (AMD EPYC, Intel Xeon).", "def2-TZVPD single points in PySCF, in four functionals in SMD water, and in ωB97M-V also in C-PCM and a vacuum, 12 runs (1 to 18 atoms): 8 to 488 s each on 4 vCPUs (AMD EPYC, Intel Xeon).", "vibrations by B3LYP-D4 in C-PCM water, in PySCF, 4 runs (12 to 18 atoms): 143 to 354 s each on 16 vCPUs (AMD EPYC, Intel Xeon).", "a search of outer waters by a learned potential (OrbMol-v2, with a cheap continuum), 5 runs (37 to 51 atoms): 409 to 938 s each on 32 vCPUs (AMD EPYC).", "relaxation with outer waters by B3LYP-D4 in C-PCM water, in PySCF, 5 runs (37 to 51 atoms): 219 to 1,445 s each on 16 vCPUs (AMD EPYC).", "vibrations with outer waters by B3LYP-D4 in C-PCM water, in PySCF, 9 runs (37 to 51 atoms): 590 to 1,719 s each on 32 vCPUs (AMD EPYC, Intel Xeon).", "def2-TZVPD single points in PySCF, in three functionals in SMD water, 2 runs (49 to 51 atoms): 1,370 to 1,580 s each on 16 vCPUs (Intel Xeon).", "single point by B3LYP-D4 in C-PCM water, in PySCF (1 atoms): 10 s on 4 vCPUs (AMD EPYC).", "def2-TZVPD single points in PySCF, in three functionals in SMD water, 3 runs (37 atoms): 510 to 528 s each on 8 vCPUs (AMD EPYC)."]}